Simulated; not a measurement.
{"film": "amorphous GeS₂", "guest": "K", "method": "Plane-wave PAW DFT in our DFT code, at Γ, in fixed periodic cells with one added atom of the guest. Many starts were proposed by a learned potential, and r²SCAN found every structure here, with a cutoff of 330 eV, coarse grids and a held total spin. Energies are single points at those structures, with a free spin and the program's search for lower electronic states, in r²SCAN, r²SCAN+rVV10 and PBEsol at 570 eV, and in HSE06 and DD-PBE0 at 510 eV. (The cutoffs are smooth, and the program's warnings quote their upper ends, 10% higher.) Another method may prefer another site, spin or path than r²SCAN's. DD-PBE0 is PBE0 with 1/ε∞ of exact exchange, here 0.23. A full shell with a wide gap was tested for a magnetic state only in r²SCAN. There is no spin–orbit coupling, and no thermal or zero-point term. A cell's highest filled and lowest empty Kohn–Sham levels are given where they lie at the guest, shifted for its images, which can put them outside the gap.", "cells": "The film is modelled by 6 periodic cells, with no surface, which were chosen from 10 for a low energy and a wide gap. First a learned NEP potential quenched them from the melt at a median rate of about 0.5 K/ps under 0.3 GPa, and the learned PET-MAD-S 1.6 annealed those. r²SCAN, in an earlier build of our DFT code, then aged each by keeping whichever of over 100 local disturbances lowered it, and r²SCAN+rVV10 relaxed it to zero stress. This record uses 2 of them. ", "check_against_measurements": "We found no measured energy of solution or charge level to check these against. In As₂Se₃, cells with Cu, Ag or Au are stablest at −1 at mid-gap, while tracers of all three drift as about +1 in the real glass. In HSE06, +1 lies under 0.1 eV higher (4% of the gap or less). The guest's Bader charge is nearly the same at both, so the glass holds the two further electrons. Ten ions' bonds in silica, two silicate glasses and As₂Se₃ were a mean of 3.7% from those in X-ray absorption, and mostly too long, which missed our mark of 3%. The measured ions have compensating charges nearby, which these lack, and six are in a glass of another composition.", "known_errors": "Cells scatter by a median 0.14 eV, and in 10 trials another seed's first search moved the stablest energy by a mean of 0.15 eV (each about 6% of a typical one), and at worst by 0.65 eV. In cells four times as large, 9 energies at charge +1 moved by a mean of 0.02 eV (about 1%), 16 at +2 by 0.10 eV (2%), and 10 at higher charges by 0.25 eV (5%), and at worst by 0.53 eV. About a tenth of charged sites have a potential that is centred away from the guest, and can be further off. VASP's r²SCAN, at the same structures, differed from 21 energies of solution by a mean of 0.04 eV (1.5%). A search twice as hard found a site over 0.1 eV lower for 16 of 81 charges, and ended that much higher for 3. Real films have rarer and deeper sites, and other defects, than a few small cells do, and their density may differ.", "film_alone": {"atoms_in_a_cell": {"Ge": 34, "S": 68}, "density_g_per_cm3": 2.77, "r²SCAN_permittivity_at_Γ_as_a_median_of_three_cells": {"static": 6.29, "optical": 4.33}, "flaws_summed_over_these_cells": {"Ge with 2 bonds": 3, "Ge with 3 bonds": 2}}, "definitions": "An energy of solution is that of moving one atom from its own crystal (bcc K, relaxed in each semilocal method on a dense mesh), or from the vacuum, to the lowest site found in a cell. Any electrons go to or from the middle of that method's gap. A real contact sets another Fermi level, and each eV higher adds the charge × 1 eV, so a negative energy needn't mean that the metal dissolves. A charge is the whole cell's, and needn't be the guest's oxidation state. Its images are corrected by Kumagai and Oba's scheme. Charges from 0 to +1 were tried. A learned potential relaxed over 100 starts in a cell, in its voids and its bonds, and at each charge r²SCAN relaxed the lowest few and some others. The guest replaces no atom, so a slow reaction with the film could end lower. A charge has values only if r²SCAN leaves no loose electron, hole or spin in the film in at least half of the cells, though the film's own bonds may take up or give a pair of electrons. A level under 0 or over the gap lies in a band. Two of the film's atoms count as bonded up to 0.33 Å over their covalent radii's sum, unless both are Si, Ge, B or P and they share two or more N, O or C neighbours. A bond is listed as broken or made only if their distance also changes by over 0.5 Å, and a metal's contacts with metals, Si or Ge aren't listed.", "stablest_charge_at_mid-gap": {"r²SCAN": "+1", "r²SCAN+rVV10": "+1", "PBEsol": "+1", "HSE06": "+1", "DD-PBE0": "+1"}, "its_mean_energy_of_solution_eV": {"from_its_crystal": {"r²SCAN": -2.46, "r²SCAN+rVV10": -2.61, "PBEsol": -2.27}, "from_the_free_atom": {"r²SCAN": -3.3, "r²SCAN+rVV10": -3.53, "PBEsol": -3.2, "HSE06": -3.13, "DD-PBE0": -3.13}}, "references'_moments_μB": {"the_free_atom": 1.0}, "methods_agree_on": {"the_sign_from_its_crystal": true, "the_sign_from_the_free_atom": true}, "by_charge": {"+1": {"mean_from_its_crystal_eV": {"r²SCAN": -2.46, "r²SCAN+rVV10": -2.61, "PBEsol": -2.27}, "mean_from_the_free_atom_eV": {"r²SCAN": -3.3, "r²SCAN+rVV10": -3.53, "PBEsol": -3.2, "HSE06": -3.13, "DD-PBE0": -3.13}, "r²SCAN_lowest_sites": {"cell 1": {"from_its_crystal_eV": -2.34, "charge_correction_in_that_eV": 0.24, "film's_bonds_changed": "none", "neighbours_Å": "S 3.18, S 3.23, S 3.34, S 3.35, S 3.36, S 3.42, S 3.44, S 3.58", "guest's_Bader_charge_e": 0.86, "cell's_moment_μB": 0, "atoms_within_3.6_Å_of_the_guest_xyz": "S -0.81 -0.73 2.98; S 1.69 0.35 -2.74; S 2.59 0.69 1.99; S -3.11 1.00 0.74; S 0.19 3.14 -1.18; S 2.10 -2.71 -0.02; S -0.32 2.41 2.43; S -0.46 -2.64 -2.37"}, "cell 2": {"from_its_crystal_eV": -2.58, "charge_correction_in_that_eV": 0.24, "film's_bonds_changed": {"broken": {"Ge–S": 1}, "made": {"Ge–S": 1}}, "neighbours_Å": "S 3.29, S 3.38, S 3.45, S 3.46, S 3.51, S 3.55, S 3.56, S 3.59", "guest's_Bader_charge_e": 0.89, "cell's_moment_μB": 0, "atoms_within_3.6_Å_of_the_guest_xyz": "S -1.74 -1.87 -2.07; S 1.35 -2.22 2.16; S 0.07 2.04 2.78; S -3.45 0.22 0.14; S 3.26 0.38 1.24; S -0.64 1.99 -2.87; S -1.82 -2.67 1.49; S 2.91 -0.78 -1.96"}}}}, "charges_with_no_value": {"0": "In r²SCAN much of the spin lies in the film, away from the guest, in most or all of the cells."}, "doubts": ["Some of these results are doubtful; see the notes after them."], "notes_on_the_results": {"doubts": ["The search found the cell lower at mid-gap at charge 0, which has no value.", "At charge +1 in cell 2, the guest binds to or undoes a flaw of the cell's own (Ge with 3 bonds), which may hold some of the charge, and may be rarer in a real film.", "At charge +1 in cell 2, the film ends 0.37 eV lower in r²SCAN once the guest is taken out again, and that gain isn't counted."]}, "run_times": ["the guest's starting places, by geometry alone, 2 runs: 8 to 9 s each on 4 vCPUs (AMD EPYC 9755).", "relaxations with a learned potential, and not DFT, 8 runs (103 atoms): 4 to 30 s each on one shared H100.", "relaxations at each charge, in r²SCAN at the searches' cutoff, in our DFT code, 2 runs (103 atoms): 39 to 43 s each on one H100.", "single points in r²SCAN, then r²SCAN+rVV10, then PBEsol, with the search for lower states, in our DFT code, 4 runs (102 to 103 atoms): 80 to 174 s each on 8 vCPUs (AMD EPYC, AMD EPYC 9755).", "single points in HSE06, then DD-PBE0, with the search for lower states, in our DFT code, 2 runs (102 atoms): 15 to 22 s each on one H200.", "single points in HSE06, then DD-PBE0, with the search for lower states, in our DFT code, 2 runs (103 atoms): 17 to 23 s each on one H100.", "relaxations of the film with the guest taken out, in r²SCAN at the searches' cutoff, in our DFT code, 2 runs (102 atoms): 85 to 115 s each on 4 vCPUs (AMD EPYC 9755).", "single points in r²SCAN, with the search for lower states, in our DFT code (102 atoms): 119 s on 8 vCPUs (AMD EPYC 9755).", "the free atom in r²SCAN, in our DFT code (1 atoms): 40 s on 8 vCPUs (AMD EPYC).", "the free atom in r²SCAN+rVV10, in our DFT code (1 atoms): 37 s on 8 vCPUs (AMD EPYC).", "the free atom in PBEsol, in our DFT code (1 atoms): 19 s on 8 vCPUs (AMD EPYC).", "the free atom in HSE06, in our DFT code (1 atoms): 25 s on 8 vCPUs (AMD EPYC).", "the free atom in DD-PBE0, in our DFT code (1 atoms): 42 s on 8 vCPUs (AMD EPYC).", "the guest's own crystal, relaxed in r²SCAN, in our DFT code (1 atoms): 12 s on 8 vCPUs (AMD EPYC).", "the guest's own crystal, relaxed in r²SCAN+rVV10, in our DFT code (1 atoms): 15 s on 8 vCPUs (AMD EPYC).", "the guest's own crystal, relaxed in PBEsol, in our DFT code (1 atoms): 11 s on 8 vCPUs (AMD EPYC)."]}